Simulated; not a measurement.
{"formula": "RhCuGe2", "space_group": "Pmc2_1", "property": "plasma frequency and Fermi velocity", "method": {"name": "r²SCAN", "program": "The DFT code and BoltzTraP2 26.3.1", "known_error": "In our tests on 28 metals, its plasma frequencies missed the measured ones by 13% in the median and were mostly too high, most of all in the magnets Fe and FeSn, at 1.7 and 2.6 times the measured."}, "notes": ["BoltzTraP2 interpolated the bands from 295 irreducible k-points. The sums over the Fermi surface are at 300 K, without spin–orbit coupling. The plasma frequency is Drude's, unscreened. All electrons are taken to have one mean free path λ, which isn't calculated. Correlations that make electrons heavier are left out."], "values": {"plasma_frequency_eV": 4.37, "rms_fermi_velocity_1e5_m_per_s": 6.17, "resistivity_times_mean_free_path_1e-16_ohm_m2": 17.3, "lowest_plasma_frequency_eV": 2.63, "highest_plasma_frequency_eV": 5.05, "resistivity_times_mean_free_path_along_best_axis_1e-16_ohm_m2": 13.0, "resistivity_times_mean_free_path_along_worst_axis_1e-16_ohm_m2": 44.8}, "structure": {"cell": {"a": 3.504, "b": 6.082, "c": 5.611}, "sites": [["Rh", "2a", 0, 0.068, 0], ["Cu", "2b", 0.5, 0.4429, 0.0089], ["Ge", "2a", 0, 0.3251, 0.3282], ["Ge", "2b", 0.5, 0.1664, 0.6898]], "relaxed_in": "r²SCAN", "starting_structure": "a calculated one from the Open Quantum Materials Database"}, "ground_state": {"method": "r²SCAN", "program": "dft", "energy_above_hull_meV_per_atom": 54, "magnetic_order": "none"}, "notes_on_the_results": {"notes": ["The plasma frequency is 5.05 eV along a, 5.00 along c and 2.63 along b, with a root mean square of 4.37. On their own k-mesh, these sums have 0.29 states per eV and atom at the Fermi level.", "The resistivity times λ is 13.0 × 10⁻¹⁶ Ω m² along a, 13.5 along c and 44.8 along b, with a harmonic mean of 17.3."]}, "run_times": {"this_property": ["r²SCAN single point with band energies (8 atoms, 400 k-points, bands at 117 k-points): 38 s on 4 vCPUs (Intel Xeon).", "r²SCAN single point with band energies, 2 runs (8 atoms, 400 k-points): 29 s (bands at 320 k-points) and 32 s (bands at 295 k-points) on 16 vCPUs (Intel Xeon).", "BoltzTraP2, band interpolation and Boltzmann transport, 2 runs (8 atoms, 4 bands): 6 s (117 irreducible k-points) and 6 s (295 irreducible k-points) on 4 vCPUs (Intel Xeon).", "Together these used 20 vCPU-minutes."]}}